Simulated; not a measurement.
{"formula": "As", "space_group": "R-3m", "property": "the elastic constants, and the bulk, shear and Young's moduli", "method": {"name": "small strains, starting from the crystal as relaxed in vdW-DF2", "program": "VASP 6.6.1", "run_in": "vdW-DF2", "as_run": ["VASP strained the relaxed crystal, in vdW-DF2."], "by_quantity": ["bulk modulus: vdW-DF2, Hill's mean"], "in_general": "The cell is strained slightly along each independent direction, its atoms are relaxed, and the elastic constants are read from the stresses, in the ground state's own method and magnetic order. The moduli are Hill's means for a dense polycrystal at 0 K. They say how a perfect crystal gives at first, and nothing of when it yields or breaks. Our DFT code, VASP or ABINIT gives the forces and stresses, and our own scripts fit the constants to them. Outside our DFT code they also relax the atoms, and they correct VASP's stress for its cutoff."}, "notes": ["VASP strained the relaxed crystal, in vdW-DF2."], "caution": "Some of these results are doubtful; see the notes after them.", "structure": {"cell": {"a": 3.823, "c": 13.621}, "sites": [["As", "6c", 0, 0, 0.2169]], "relaxed_in": "vdW-DF2", "starting_structure": "a measured one from the Crystallography Open Database"}, "values": {"bulk_modulus_in_GPa": 21, "shear_modulus_in_GPa": 11, "Young's_modulus_in_GPa": 29}, "notes_on_the_results": {"notes": ["Elastic constants in GPa (atoms relaxed under strains of about 2%, x along a and y in the plane of a and b): C₁₁ = 83.4, C₁₂ = 23.7, C₁₃ = 17.3, C₃₃ = 11.3, C₄₄ = 5.8, C₁₄ = −4.8.", "A polycrystal, by Hill's mean: bulk modulus 21.4 GPa, shear modulus 11.3 GPa, Young's modulus 28.8 GPa, Poisson's ratio 0.28. The crystal is so anisotropic that the mean is only a rough guide, since Reuss's and Voigt's bounds put the bulk modulus between 10.1 and 32.8 GPa and the shear modulus between 6.3 and 16.3 GPa."]}, "run_times": {"this_calculation": ["The learned potential PET-OMat, finite-difference Hessian to precondition DFT's relaxation, 4 runs (2 atoms): 8 to 9 s each on 4 vCPUs (AMD EPYC), summing to 35 s.", "VASP, vdW-DF2 relaxation in a fixed cell for the elastic constants, 4 runs (2 atoms, 21×21×21 k-mesh): from 6.8 min to 8.4 min (both of those: 3 steps) on 16 vCPUs, summing to 31 min.", "Together these used 8.4 vCPU-hours."]}}